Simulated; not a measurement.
{"step": "BH2* → BH* + H*", "face": "Ir(211)", "about": "Part of a network of reactions for the thermal atomic layer deposition of Ir on itself. The slab was cut from the crystal at rev-vdW-DF2's lattice (a = 3.859 Å), and is 8.5 Å thick, with its lowest 50% of atoms held. It has (111) terraces three atoms wide, between (100) steps. In rev-vdW-DF2's tests of this slab with Cl, CO and an adatom, a finer k-mesh than the energies' moved an energy of adsorption by up to 0.008 eV (0.4%), a wider cell (where the site was the same) by 0.009 eV (0.5%), and more held layers by 0.02 eV (1.2%), where the percentages are of those energies' mean size.", "method": "Plane-wave PAW DFT in our DFT code. rev-vdW-DF2 made the structures and vibrations, from starts that learned potentials proposed, and r²SCAN+rVV10, optB88-vdW and RPBE are single points on those structures. optB88-vdW is close kin to rev-vdW-DF2, so their agreement shows little, and RPBE has no dispersion, so it binds large fragments too weakly. A star marks what is adsorbed. Each fragment is alone in its cell on a clean face, where a film that grows is crowded and rough. Energies are electronic, with no zero-point energy unless they say so. The slab is Ir72, with its lowest 36 atoms held, in a cell of 1.09 nm² by 25 Å, with a dipole correction. Its k-mesh is 2×2 shifted for structures and 3×3 shifted for energies, which are extrapolated from a Gaussian smearing of 0.2 eV. Each energy had a search for lower electronic states. rev-vdW-DF2's also tested for a magnet, and the other methods have spin only where it found one. Wavenumbers are with the slab held still, so by the reduced mass the stretch of a bond to one of its atoms is too low, by up to about half where that atom is much the lighter. Reactants and products are each at their lowest found, and apart, from runs that aren't among those timed here. Atoms count as bonded within 1.22 times the sum of their covalent radii plus 0.1 Å, and hollows of different stacking aren't told apart.", "search": "The learned potential PET-MAD began 18 scans and 40 guesses with the bonds half made, and refined the lowest, which it also tried at 24 other places. Another learned potential climbed from 32 copies of the lowest tops. DFT tried 3 of the lowest paths, and a lower one may exist. Moves between sites and conformers are taken to be faster than the step. One calculator jumped between all these structures, which is the likely cause of any warning on its trajectory's energy.", "known_errors": ["Against 15 barriers of small molecules on Ru, Rh, Ir and NiAl, derived from measurements (three are those of functionals that match molecular beams, one of them RPBE), the mean absolute error was 0.41 eV (46% of the mean size) in rev-vdW-DF2, 0.50 (55%) in r²SCAN+rVV10, 0.35 (39%) in optB88-vdW and 0.16 (18%) in RPBE. On average rev-vdW-DF2 put the 7 from the gas 0.56 eV (77%) too low, the 5 splittings on the surface 0.29 eV (31%) too low and the 3 recombinations 0.28 eV (22%) too high. In rev-vdW-DF2, 29 differences between them of over 0.2 eV (0.87 on average) were 58% off, and 86% had the right sign. So rev-vdW-DF2 missed our pass mark (0.2 eV and 25%, with differences under 50% off and 85% right in sign). RPBE met it. Trends between faces are barely tested. No measured case had a halogen, a precursor or a large ligand, or was on Mo or a silicide.", "A random 162 steps were searched again on PET-MAD alone, about three times as hard and from another seed. In rev-vdW-DF2 its top was over 0.1 eV lower (about 14% of a typical barrier) in 24, and that much higher in 11. Only 10 of the lower ones were converged saddles that lead to the products, and those were at most 0.5 eV lower.", "As a test of the program alone, VASP made r²SCAN+rVV10 single points on the same structures for 1099 steps of smaller fragments without spin. Its barriers differed from our DFT code's by a mean 0.004 eV (0.6% of their mean size), and by at most 0.03."], "outcome": "The top is a saddle that was converged on DFT's forces, with a negative curvature along its mode. DFT relaxations from its two sides gave the structures before and after it. Those could stop at 0.05 eV/Å, so either may be a shelf and no true minimum.", "top_above_the_reactants_eV": {"rev-vdW-DF2": 0.04, "r²SCAN+rVV10": 0.03, "optB88-vdW": 0.04, "RPBE": 0.04, "range": "0.01 eV, of values near zero (0.01 eV without RPBE)"}, "reaction_energy_eV": {"rev-vdW-DF2": -0.86, "r²SCAN+rVV10": -0.9, "optB88-vdW": -0.82, "RPBE": -0.82, "range": "0.08 eV, 9% of their mean size (0.08 eV without RPBE)", "signs": "agree"}, "rates": {"about": "By transition-state theory, at kT/h over the highest in free energy of the top and the two sides, with no tunnelling, diffusion or count of equivalent paths. Where two fragments meet, a constant is per site, and is to be multiplied by both coverages. The adsorbate's atoms vibrate harmonically on a rigid slab, with imaginary modes and those under 50 cm⁻¹ raised to that, which understates the entropy of what is loosely bound.", "°C": [200, 300, 400], "forward": {"rev-vdW-DF2_zero_point_change_to_the_top_eV": -0.04, "rev-vdW-DF2_prefactor_over_the_top_at_300_°C_per_s": "1.1e+13", "log10_rate_constant_per_s": {"rev-vdW-DF2": [13.0, 13.1, 13.1], "r²SCAN+rVV10": [13.0, 13.1, 13.1], "optB88-vdW": [13.0, 13.1, 13.1], "RPBE": [13.0, 13.1, 13.1], "range": [0.0, 0.0, 0.0], "range_without_RPBE": [0.0, 0.0, 0.0]}}, "backward": {"rev-vdW-DF2_zero_point_change_to_the_top_eV": -0.03, "rev-vdW-DF2_prefactor_over_the_top_at_300_°C_per_s": "6.7e+12", "log10_rate_constant_per_s": {"rev-vdW-DF2": [3.6, 5.2, 6.4], "r²SCAN+rVV10": [3.1, 4.8, 6.1], "optB88-vdW": [4.0, 5.6, 6.7], "RPBE": [3.9, 5.5, 6.6], "range": [0.9, 0.8, 0.6], "range_without_RPBE": [0.9, 0.8, 0.6]}}}, "in_rev-vdW-DF2": {"apart": {"BH2*": "B to 3 Ir; H to 1 Ir (×2)", "BH*": "B to 4 Ir", "H*": "H to 2 Ir"}, "along_the_path": {"before": {"eV_against_the_top_on_the_structures_mesh": -0.04, "parting_B1–H2_Å": 1.36, "bonded": "B to 3 Ir; H to 1 Ir (×2)"}, "top": {"eV_against_the_top_on_the_structures_mesh": 0.0, "parting_B1–H2_Å": 1.67, "bonded": "B to 3 Ir; H to 1 Ir (×2)"}, "after": {"eV_against_the_top_on_the_structures_mesh": -0.16, "parting_B1–H2_Å": 2.62, "bonded": "B to 3 Ir; H to 1 Ir (×2)"}}, "at_the_top": {"bonds_to_the_slab_Å": {"B1–Ir(s)": [2.03, 2.04, 2.09], "H2–Ir(s)": [1.66], "H3–Ir(s)": [1.88]}, "own_bonds_Å": {"B1–H3": 1.32}, "bader_charge_e": 0.2, "bader_charges_e": {"B1": 0.66, "H2": -0.11, "H3": -0.35}, "work_function_eV": {"clean": 5.53, "with_it": 5.41}, "d_band_centre_of_the_bonded_atoms_when_clean_eV": -2.03, "largest_move_of_a_slab_atom_Å": 0.18, "wavenumbers_cm-1": "488i 370 431 468 548 612 775 1864 1904", "structure_Å": "B1 0.00 0.00 1.01; H2 1.50 -0.24 1.72; H3 -0.54 0.93 1.77; Ir(s) -0.79 -0.99 -0.64; Ir(s) 1.80 -0.15 0.08; Ir(s) -0.48 1.74 0.07"}}, "run_times": ["a search for a fragment's poses with the learned potential PET-MAD (75 atoms): 208 s on 16 vCPUs (AMD EPYC).", "a search for a step's saddles with the learned potential PET-MAD (75 atoms): 678 s on 16 vCPUs (Intel Xeon).", "rev-vdW-DF2 search for a saddle and its ends in our DFT code, with the learned potential PET-MAD choosing the steps (75 atoms): 524 s on 16 vCPUs (AMD EPYC).", "rev-vdW-DF2 relaxation of a slab in our DFT code (72 atoms): 37 s on 16 vCPUs (AMD EPYC).", "rev-vdW-DF2 single point on a slab in our DFT code, with a search for lower electronic states, 3 runs (72 to 75 atoms): 23 to 316 s each on 16 vCPUs (AMD EPYC).", "r²SCAN+rVV10 single point on a slab in our DFT code, with a search for lower electronic states, 2 runs (72 to 75 atoms): 120 to 185 s each on 16 vCPUs (AMD EPYC).", "optB88-vdW single point on a slab in our DFT code, with a search for lower electronic states, 2 runs (72 to 75 atoms): 48 to 54 s each on 16 vCPUs (AMD EPYC).", "RPBE single point on a slab in our DFT code, with a search for lower electronic states, 2 runs (72 to 75 atoms): 37 to 89 s each on 16 vCPUs (AMD EPYC, Intel Xeon).", "searches for saddles and their ends with a learned potential, and not DFT (75 atoms): 22 s on one shared H100.", "rev-vdW-DF2 force constants of an adsorbate by finite differences in our DFT code (75 atoms): 414 s on 16 vCPUs (AMD EPYC)."]}